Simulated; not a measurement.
{"formula": "C14H16N2O", "space_group": "P-1", "property": "Bader charges", "method": {"name": "r²SCAN+rVV10, with Bader's analysis of the density", "program": "our DFT code", "known_error": "In our tests on over 100 crystals, our DFT code's and VASP's mean charges of an element differed by 0.01 e in the median, and by about 0.3 e at most, in perchlorates, where our DFT code's match a calculation with all the electrons."}, "notes": ["Sites are numbered by element in the order of the structure's list, and are given only where an element's atoms differ by 0.05 e or more.", "A Bader charge is not an oxidation state: in a salt it's usually smaller, and in an alloy it also counts how the atoms share the space.", "Our own script averages the atoms' charges, and gives any maximum of the density on a bond between two like atoms of a non-metal or metalloid to those atoms.", "The remaining notes are on the crystal's structure and ground state.", "In a crystal of molecules, the gap in r²SCAN+rVV10 was typically 35 to 45% narrower than by G₀W₀ in our tests."], "values": {"mean_charges_e": {"C": 0.2, "H": 0.07, "O": -1.26, "N": -1.31}, "charges_of_unlike_sites_e": {"C1": -0.02, "C2": 0.03, "C3": 0.06, "C4": 0.39, "C5": -0.04, "C6": 0.55, "C7": -0.02, "C8": 0.54, "C9": 0.0, "C10": -0.01, "C11": 1.44, "C12": -0.04, "C13": -0.04, "C14": -0.03, "H1": 0.04, "H2": 0.01, "H3": 0.02, "H4": 0.08, "H5": 0.04, "H6": 0.01, "H7": 0.01, "H8": 0.01, "H9": 0.06, "H10": 0.02, "H11": 0.04, "H12": 0.08, "H13": 0.52, "H14": 0.01, "H15": 0.06, "H16": 0.06, "N1": -1.27, "N2": -1.36}, "mean_basin_volumes_Å3": {"C": 9.6, "H": 6.1, "O": 18.2, "N": 14.7}}, "structure": {"cell": {"a": 5.822, "b": 9.097, "c": 11.57, "alpha": 110.54, "beta": 87.64, "gamma": 98.66}, "sites": [["C", "2i", 0.0164, 0.1313, 0.2401], ["C", "2i", 0.0362, 0.1713, 0.8587], ["C", "2i", 0.054, 0.5821, 0.7187], ["C", "2i", 0.0914, 0.0254, 0.8416], ["C", "2i", 0.096, 0.7577, 0.778], ["C", "2i", 0.1197, 0.806, 0.2292], ["C", "2i", 0.1292, 0.3159, 0.9646], ["C", "2i", 0.2083, 0.849, 0.4313], ["C", "2i", 0.2276, 0.1659, 0.3186], ["C", "2i", 0.2165, 0.5201, 0.6106], ["C", "2i", 0.2764, 0.8399, 0.8729], ["C", "2i", 0.3142, 0.7289, 0.188], ["C", "2i", 0.4074, 0.7777, 0.3987], ["C", "2i", 0.46, 0.7155, 0.2744], ["H", "2i", -0.016, 0.371, 0.0158], ["H", "2i", 0.0789, 0.5282, 0.7874], ["H", "2i", 0.1265, 0.4573, 0.3131], ["H", "2i", 0.1627, 0.9012, 0.5277], ["H", "2i", 0.186, 0.1494, 0.4064], ["H", "2i", 0.1717, 0.3919, 0.5663], ["H", "2i", 0.2042, 0.5756, 0.5418], ["H", "2i", 0.2312, 0.4056, 0.9327], ["H", "2i", 0.2358, 0.2916, 0.029], ["H", "2i", 0.3087, 0.2879, 0.3372], ["H", "2i", 0.3547, 0.0875, 0.2738], ["H", "2i", 0.3535, 0.6869, 0.0904], ["H", "2i", 0.3768, 0.0837, 0.9719], ["H", "2i", 0.3966, 0.5451, 0.6428], ["H", "2i", 0.3858, 0.3408, 0.7537], ["H", "2i", 0.5182, 0.7714, 0.4692], ["O", "2i", 0.4149, 0.7793, 0.9148], ["N", "2i", 0.0649, 0.862, 0.3494], ["N", "2i", 0.2623, 0.9982, 0.9097]], "relaxed_in": "r²SCAN+rVV10", "starting_structure": "a measured one from the Crystallography Open Database"}, "ground_state": {"method": "r²SCAN+rVV10", "program": "our DFT code", "energy_above_hull_meV_per_atom": 152, "magnetic_order": "none"}, "notes_on_the_results": {"notes": ["The remaining notes are on the crystal's structure and ground state.", "Its volume ends 8% smaller than in the measured structure from which it began. The calculation leaves out thermal and zero-point expansion."]}, "run_times": {"this_property": ["Our DFT code, r²SCAN+rVV10 single point with Bader charges (66 atoms, 72 k-points): 35 s on 16 vCPUs (AMD EPYC)."]}}